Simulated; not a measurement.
{"formula": "CuZrS3", "space_group": "P2_1/m", "property": "refractive index and optical absorption", "method": {"name": "r²SCAN by independent particles, moved to HSE06's gap, without excitons, local fields, phonons or spin–orbit coupling", "program": "dft", "known_error": "We have no test on magnets, and in our tests on 54 other crystals with direct gaps over 1.2 eV, it missed the refractive index measured below the gap by 3% on average."}, "notes": ["The onsets share the error of HSE06's gap. In our tests on 44 magnetic insulators of 3d metals, HSE06 missed the measured gap, mostly an edge of absorption, by 0.7 eV on average, and was usually too wide.", "The remaining notes are on the crystal's structure and ground state.", "r²SCAN can choose the wrong magnetic order, or give one to a crystal that really has none."], "caution": "Some of these results are doubtful; see the notes after them.", "structure": {"cell": {"a": 3.619, "b": 8.04, "c": 6.127, "beta": 98.81}, "sites": [["Cu", "2a", 0, 0, 0], ["Zr", "2e", 0.2576, 0.25, 0.5089], ["S", "2e", 0.8547, 0.25, 0.8287], ["S", "4f", 0.2969, 0.5587, 0.6938]], "relaxed_in": "r²SCAN", "starting_structure": "a calculated one from the Alexandria database"}, "values": {"refractive_index_at_long_wavelengths": 3.84, "electronic_permittivity": 14.8, "refractive_index_at_589_nm": 3.03, "refractive_index_at_589_nm_by_polarisation": {"along b": 2.57, "at 40° from a": 2.85, "at 31° from c": 3.6}, "birefringence_at_long_wavelengths": 0.76, "birefringence_at_589_nm": 1.038, "abbe_number": null, "onset_of_direct_absorption_at_1_per_μm_eV": 1.11, "onset_above_band_gap_eV": 0.27, "onset_of_direct_absorption_at_10_per_μm_eV": 1.29, "direct_absorption_at_589_nm_per_μm": 16, "efficiency_of_an_ideal_solar_cell_0.5_μm_thick_by_direct_absorption_percent": 22.1}, "ground_state": {"method": "r²SCAN", "program": "dft", "energy_above_hull_meV_per_atom": 83, "magnetic_order": "antiferromagnetic"}, "notes_on_the_results": {"notes": ["Every transition is moved up by 0.85 eV, which makes the least direct gap 1.09 eV, as in HSE06. The band gap in HSE06 is 0.84 eV, and without phonons nothing is absorbed between the two.", "The transition across r²SCAN's least direct gap is forbidden or nearly so: its Kane energy 2|p|²/m is under 0.01 eV. The first transition at that point whose mean Kane energy is 1 eV or more lies 2.76 eV higher.", "Some polarisation reaches 1 per μm at 1.09 eV, and at 1.21 eV all of them do, a spread of 0.12 eV. The first polarisation lies at 35° from c and the last at 32° from a, 85° apart.", "Up to 8 eV, the mean ε₂, smoothed by 0.1 eV, has peaks of 27 at 1.4 eV and 12 at 5.5 eV.", "Light of 589 nm lies above the direct gap, so the index there is the real part of a complex one, which we haven't tested and which can change fast with the wavelength. The mean index rises by 0.5036 from 656 to 486 nm, for an Abbe number of 4.1, which doesn't count, since the crystal absorbs at or near those wavelengths.", "Sunlight (AM1.5G) offers 52.6 mA/cm² above the band gap of 0.84 eV, of which a film 500 nm thick on a mirror, with no reflection at its front, absorbs 43.9 by direct transitions. With only the radiative loss of a perfect absorber with that gap, a film's efficiency would be 22.1%. That is as uncertain as the absorption near the edge.", "The shift exceeds the gap that it corrects, so the strength of the absorption near the edge is uncertain. Where that absorption is strong, the index is uncertain too, even at long wavelengths. In a magnet one shift for all transitions is crude, and those within an ion's own shell, which colour many such crystals, are missing.", "The remaining notes are on the crystal's structure and ground state.", "Calculated moments can open a gap as narrow as this crystal's in one that is really a metal, as r²SCAN's do in TaSe₂, though a real gap may also be wider."]}, "run_times": {"this_property": ["HSE06 single point with band energies (20 atoms, 24 k-points, bands at 8 k-points, spin-polarised): 91 s on 16 vCPUs (AMD EPYC).", "PBEsol+U single point (20 atoms, 8 k-points, spin-polarised): 10 s on 4 vCPUs (AMD EPYC).", "HSE06 single point (20 atoms, 24 k-points, spin-polarised): 44 s on 16 vCPUs (AMD EPYC).", "r²SCAN single point with independent-particle optics (20 atoms, 264 k-points, 132-point k-mesh for the optics, 189 bands, k·p interpolation between the k-points, spin-polarised): 1.7 min on 16 vCPUs (AMD EPYC).", "r²SCAN single point with independent-particle optics (20 atoms, 264 k-points, 1 k-point for the optics, 44 empty bands, spin-polarised): 58 s on 16 vCPUs (AMD EPYC).", "Together these used 80 vCPU-minutes."]}}